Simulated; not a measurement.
{"step": "Si–Si + NH₃ → Si–NH₂ + H–Si", "site": "a vacancy of O", "place": "2.0 Å into the amorphous SiO₂ from interface 1, strained Si₀.₇₅Ge₀.₂₅(001) under SiO₂", "stack": "SiO₂ on strained Si₀.₇₅Ge₀.₂₅(001)", "series": ["the reactions of one O vacancy (at O200, a vacancy of O) in a stack of SiO₂ on strained Si₀.₇₅Ge₀.₂₅(001), by the reagent", "the step Si–Si + NH₃ → Si–NH₂ + H–Si, at the O vacancy of amorphous SiO₂ in a stack of SiO₂ on strained Si₀.₇₅Ge₀.₂₅(001), by its depth at interface 1, strained Si₀.₇₅Ge₀.₂₅(001) under SiO₂", "Si–Si + NH₃ → Si–NH₂ + H–Si, at the vacancy that O200 leaves in a stack of SiO₂ on Si(001) (model 3), and in stacks of the same bonding, by the channel's share of Ge"], "model": "The clean cell has 208 atoms and is 10.9 × 10.9 Å in the plane. It repeats 18 Å of Si₀.₇₅Ge₀.₂₅ and 12 Å of amorphous SiO₂, with no vacuum. In the plane the Si₀.₇₅Ge₀.₂₅ has r²SCAN's lattice constant of Si (a = 5.444 Å). The alloy is ordered, but its atoms that bond to the film's anions are all Si, and so are those that bear H. Its band edges are those of a 16-atom cell of another order, which in r²SCAN lay within 0.06 eV (about 10% of the gap) of the mean of six random 64-atom ones. The film is one small, fully bonded network of about 2.2 g/cm³, which stands in for the glass. The channel's atoms with one, two and three bonds to O number 2, 5 and 2 at interface 1, and 2, 5 and 0 at interface 2. The cell has the bonds of a model of SiO₂ on Si(001). That is one of 48 networks that were annealed by switching bonds under a model of springs, with six H atoms on chosen sorts of site. The learned potential PET-MAD relaxed the lowest, and r²SCAN chose among eight for a low energy, a clean gap, a small field in the channel and a usual density. The cell was aged until 47 anneals and pushes with PET-MAD proposed nothing that r²SCAN put 0.01 eV lower. r²SCAN then relaxed its atoms and its period. A real interface has many local structures, and this is only one. The disorder of so small a cell leaves a built-in field of about 0.5 V/nm in the film, in HSE06, which shifts its levels with depth. The alloy's order has two planes of pure Si and two of half Ge in turn, which a trend with depth will follow. The three planes beside interface 2 have no Ge.", "method": "Plane-wave PAW DFT in our DFT code, with waves that fade out about a cutoff of 510 eV and end at 561, the one k-point (¼, ¼, ¼) and 0.01 eV of Gaussian smearing. A model of springs sketched routes for this step, with its possible partners and the sides from which they meet. PET-MAD and another learned potential followed those, and proposed 8 routes. The meta-GGA r²SCAN took a single point at each one's top, and relaxed the ends of the lowest 5, with all atoms free in a fixed lattice. It ran a climbing-image nudged elastic band of five inner images on 2 of them, and the one with about the lowest top is given, with a preference for the named bonds and for low ends. The screened hybrid HSE06 then relaxed that route's ends and band again. The values in the double range-separated hybrid HISS are single points on HSE06's structures. The values in r²SCAN+rVV10 and the GGA RPBE are single points on r²SCAN's structures. The periodic images of each stage's fitted dipole are removed by this study's own model of layered dielectrics. Every functional's start, top and end were solved with a search for lower electronic states. This is one step at one site of one model, and another mechanism can be lower. The energies have no vibrations, tunnelling or temperature.", "known_errors": "Against 10 measured activation energies of H₂'s reaction with dangling bonds and of the H's loss, with zero-point terms, HSE06 was 0.35 eV off on average (16% of their size). That missed our marks, but beat predicting no change between like cases. The others' mean misses were: HISS 0.36 eV (17%), r²SCAN 0.39 eV (18%). At the Si and Ge of a channel, its barriers counted from H₂ in the gas were on average 0.33 eV too low (21%), and its energies to free an H atom 0.48 eV too high (18%). Some of the measured barriers count from H₂ dissolved in the oxide, which could move that first error by 0.1 eV (6%) either way. Those are all in Si, SiGe, SiC or SiO₂, and no other material's, passivant's or step's energy was checked. In 162 cases drawn at random, a wider search from another seed found a top over 0.1 eV lower in r²SCAN for 11, by up to 1.05 eV (65% of its barrier). In 124 cases, VASP's r²SCAN barrier on the same structures differed by 0.01 eV on average (0.9%). A site alone was relaxed once from the clean stack's structure, with no search for lower forms. ", "notes": ["In HSE06 and r²SCAN the program warned that an end may lie above its minimum, which would make the barrier from it too low.", "In HSE06 the path passes a well of at least 0.38 eV, so it is more than one step, and only one of its tops was climbed.", "In HSE06 the path dips at least 0.38 eV under its end on that side of the top, so the barrier from that dip is higher.", "In r²SCAN an atom over 5 Å away moves by over 0.4 Å between the ends, so the energies may include a change in the stack itself.", "In r²SCAN the path passes a well of at least 0.35 eV, so it is more than one step, and only one of its tops was climbed.", "In r²SCAN the path dips at least 0.35 eV under its end on that side of the top, so the barrier from that dip is higher."], "conventions": "The reaction energy is the end's less the start's. Each is this route's own local minimum, with the reactants or the products side by side, and their lowest form can lie well under it. Atoms keep their numbers in the clean stack, but for added ones and the site's own H, which follow those, and z runs across the layers. Each near atom is given in one periodic image, so a bond may cross the cell's edge. An IAO charge is an atom's charge in our DFT code's intrinsic atomic orbitals.", "bonds_in_HSE06": {"broken": ["Si105–Si117", "N209–H212"], "formed": ["Si105–N209", "Si117–H212"]}, "barrier_eV": {"HSE06": 0.88, "HISS": 0.86, "r²SCAN": 0.9, "r²SCAN+rVV10": 0.91, "RPBE": 0.96}, "reverse_barrier_eV": {"HSE06": 1.0, "HISS": 1.08, "r²SCAN": 1.05, "r²SCAN+rVV10": 1.03, "RPBE": 0.99}, "reaction_energy_eV": {"HSE06": -0.12, "HISS": -0.23, "r²SCAN": -0.15, "r²SCAN+rVV10": -0.12, "RPBE": -0.03}, "eV over the neutral site alone and NH₃ in the gas": {"start": {"HSE06": 0.18, "HISS": 0.1, "r²SCAN": -0.04, "r²SCAN+rVV10": -0.29, "RPBE": 0.85}, "top": {"HSE06": 1.07, "HISS": 0.96, "r²SCAN": 0.86, "r²SCAN+rVV10": 0.61, "RPBE": 1.81}, "end": {"HSE06": 0.07, "HISS": -0.13, "r²SCAN": -0.19, "r²SCAN+rVV10": -0.42, "RPBE": 0.82}}, "agreement_of_the_functionals": {"spread_of_the_barrier": "0.10 eV, or 11% of HSE06's barrier", "all_give_the_reaction_energy_one_sign": true}, "paths": {"HSE06": {"distance_along_it_angstrom": [0.0, 2.23, 3.8, 4.98, 6.79, 7.89, 9.35], "uncorrected_energy_eV": [0.0, 0.9, -0.42, -0.48, -0.29, -0.15, -0.1], "lengths_angstrom": {"Si105–Si117": [2.52, 3.4, 3.66, 3.52, 3.08, 2.93, 3.08], "Si105–N209": [3.11, 3.06, 3.33, 2.94, 1.96, 1.9, 1.83], "Si117–H212": [2.55, 2.33, 2.59, 2.67, 2.73, 2.36, 1.54], "N209–H212": [1.01, 1.06, 2.17, 2.3, 2.27, 2.18, 2.28]}}, "r²SCAN": {"distance_along_it_angstrom": [0.0, 2.17, 3.83, 5.23, 7.23, 8.42, 9.92], "uncorrected_energy_eV": [0.0, 0.91, -0.48, -0.4, -0.34, -0.17, -0.13], "lengths_angstrom": {"Si105–Si117": [2.52, 3.38, 3.64, 3.47, 3.05, 2.95, 3.08], "Si105–N209": [3.13, 3.07, 3.33, 2.79, 1.91, 1.92, 1.84], "Si117–H212": [2.56, 2.34, 2.57, 2.71, 2.78, 2.4, 1.54], "N209–H212": [1.01, 1.07, 2.2, 2.31, 2.33, 2.2, 2.28]}}}, "hydrogen's_vibrations_in_r²SCAN": {"moving_atoms_with_all_others_held": ["H212"], "harmonic_modes_per_cm": {"start": [993, 1213, 3417], "top": [823, 1220, 2523], "end": [1029, 1140, 1868]}, "note": "The top's unstable mode needs atoms that are held here, so it isn't among these, and the top's zero-point term keeps a mode too many.", "zero_point_energy_to_add_eV": {"barrier": {"H": -0.066, "D": -0.046}, "reverse_barrier": {"H": 0.033, "D": 0.023}, "reaction_energy": {"H": -0.098, "D": -0.07}}}, "rates": {"about": "Estimates as (kT/h) exp(−barrier/kT), with any zero-point term above, and with no entropy or tunnelling. They are for atoms that already lie as at that end, so the supply of a reactant isn't in them. A barrier under 0.15 eV has none, nor has a path with no top between its ends, or an end that is held or that lies over a dip. The isotope ratio is from the harmonic partition functions of the modes above. An error of 0.1 eV is a factor of 18 at 125 °C, and of 6 at 400 °C.", "forward at 125 °C": {"log10_per_second": {"HSE06": 2.6, "HISS": 2.9, "r²SCAN": 2.4, "r²SCAN+rVV10": 2.2, "RPBE": 1.6}, "spread_in_decades": 1.3, "rate_over_that_with_D_for_every_moving_H": 1.7}, "forward at 400 °C": {"log10_per_second": {"HSE06": 7.1, "HISS": 7.2, "r²SCAN": 6.9, "r²SCAN+rVV10": 6.8, "RPBE": 6.5}, "spread_in_decades": 0.7, "rate_over_that_with_D_for_every_moving_H": 1.3}}, "electrons_in_HSE06": {"gap of Si₀.₇₅Ge₀.₂₅, eV": 0.91, "start": {"iao_charges": {"N209": -0.7, "H210": 0.32, "H211": 0.33, "H212": 0.3, "Si117": 1.44, "Si105": 0.42}}, "top": {"iao_charges": {"N209": -0.75, "H210": 0.33, "H211": 0.36, "H212": 0.28, "Si117": 1.79, "Si105": 0.17}, "localised orbitals over the valence edge of Si₀.₇₅Ge₀.₂₅": [{"eV": -0.03, "spin": "both", "filling": 1.0, "largest_shares": {"Si105": 0.3, "H212": 0.12, "Si100": 0.07, "Ge103": 0.07}}]}, "end": {"iao_charges": {"N209": -0.82, "H210": 0.31, "H211": 0.34, "H212": -0.28, "Si117": 1.52, "Si105": 0.94}}}, "ends_in_HSE06": {"start": [{"atom": "N209", "bonds_angstrom": {"H212": 1.011, "H210": 1.017, "H211": 1.018, "Si117": 2.0}, "bond_angles_degrees": [104.6, 105.8, 106.4, 111.6, 111.9, 115.7]}, {"atom": "H210", "bonds_angstrom": {"N209": 1.017}}, {"atom": "H211", "bonds_angstrom": {"N209": 1.018}}, {"atom": "H212", "bonds_angstrom": {"N209": 1.011}}, {"atom": "Si117", "bonds_angstrom": {"O198": 1.651, "O183": 1.665, "O206": 1.698, "N209": 2.0, "Si105": 2.517}}, {"atom": "Si105", "bonds_angstrom": {"O174": 1.673, "Si100": 2.331, "Ge103": 2.462, "Si117": 2.517}, "bond_angles_degrees": [96.7, 96.7, 102.4, 111.7, 114.8, 131.9]}], "end": [{"atom": "N209", "bonds_angstrom": {"H210": 1.016, "H211": 1.02, "Si105": 1.834, "Si117": 1.909}, "bond_angles_degrees": [103.2, 105.2, 109.4, 110.5, 113.6, 114.1]}, {"atom": "H210", "bonds_angstrom": {"N209": 1.016}}, {"atom": "H211", "bonds_angstrom": {"N209": 1.02}}, {"atom": "H212", "bonds_angstrom": {"Si117": 1.538}}, {"atom": "Si117", "bonds_angstrom": {"H212": 1.538, "O183": 1.644, "O206": 1.682, "O198": 1.717, "N209": 1.909}}, {"atom": "Si105", "bonds_angstrom": {"O174": 1.63, "N209": 1.834, "Si100": 2.297, "Ge103": 2.39}, "bond_angles_degrees": [97.0, 106.2, 106.3, 112.5, 116.4, 118.7]}]}, "near_atoms_in_HSE06_angstrom": {"start": {"H212": [0.17, -1.09, 0.03], "N209": [-0.61, -0.86, 0.64], "H211": [-1.41, -0.81, 0.01], "H210": [-0.75, -1.67, 1.24], "Si105": [0.34, 1.81, -0.67], "Si117": [-0.3, 0.88, 1.58], "O208": [-1.84, -1.21, -1.94], "Ge103": [1.95, 0.44, -1.93], "O201": [2.96, -0.46, 1.44], "O203": [0.18, -2.86, -1.31], "O206": [0.03, 2.45, 2.15], "Si125": [3.16, -0.74, -0.16], "O198": [0.75, 0.09, 2.58], "O183": [-1.84, 0.68, 2.19], "Si98": [-0.67, -2.22, -2.56], "O174": [1.03, 3.22, -0.1], "O152": [2.66, -2.29, -0.4], "Si123": [1.46, -3.39, -0.47], "Si137": [2.18, -0.56, 2.86], "O188": [0.91, -3.61, 1.02], "Si135": [0.72, 3.7, 1.42], "Si99": [-3.07, -0.22, -2.45], "Si100": [-0.93, 2.79, -2.37], "O190": [-3.73, 0.39, -1.08], "Si126": [-2.53, -0.52, 3.02], "O166": [-3.25, -1.67, 2.11], "O168": [-1.38, -1.36, 3.81], "O157": [-1.62, -3.67, 1.72], "H106": [-1.89, 3.74, -1.76], "Si127": [-0.18, -4.37, 1.93], "O204": [-4.73, 1.44, 1.08], "O172": [-0.29, 4.97, 1.51], "Si124": [-3.1, -3.29, 2.29], "O192": [-4.22, 4.1, 1.44]}, "top, those over 0.1 Å from the start": {"H212": [0.0, 0.0, 0.0], "N209": [-0.45, -0.49, 0.83], "H211": [-1.41, -0.64, 0.5], "H210": [-0.06, -1.4, 1.07], "Si105": [0.28, 1.86, -0.98], "Si117": [-0.36, 0.77, 2.17], "Ge103": [1.96, 0.54, -2.08], "O201": [2.61, -0.35, 1.41], "O203": [0.11, -2.74, -1.24], "O206": [0.05, 2.31, 2.03], "Si125": [3.02, -0.64, -0.17], "O198": [0.72, 0.07, 3.13], "O183": [-1.91, 0.65, 2.62], "Si98": [-0.69, -2.12, -2.53], "O174": [0.98, 3.23, -0.22], "Si137": [2.2, -0.58, 2.97], "Si135": [0.73, 3.62, 1.31], "Si100": [-0.88, 2.95, -2.61], "O190": [-3.86, 0.4, -1.14], "Si126": [-2.66, -0.66, 3.24], "O168": [-1.48, -1.51, 3.94], "O157": [-1.66, -3.78, 1.76], "H106": [-1.83, 3.88, -1.96]}, "end, those over 0.1 Å from the start": {"H212": [-1.31, 2.27, 1.07], "N209": [-0.21, 0.51, 0.13], "H211": [-1.15, 0.27, -0.2], "H210": [0.31, -0.36, 0.12], "Si105": [0.49, 1.81, -0.96], "Si117": [-0.54, 1.21, 1.87], "Ge103": [2.1, 0.42, -2.06], "O201": [2.75, -0.35, 1.42], "O203": [0.16, -2.69, -1.15], "O206": [0.44, 2.43, 2.5], "O198": [0.46, -0.01, 2.56], "O183": [-1.95, 0.55, 2.39], "Si98": [-0.65, -2.14, -2.46], "O174": [1.08, 2.96, 0.02], "Si137": [1.93, -0.53, 2.85], "O188": [0.99, -3.71, 1.05], "Si135": [0.85, 3.63, 1.51], "Si100": [-0.9, 2.88, -2.45], "Si126": [-2.58, -0.7, 3.14], "O166": [-3.26, -1.8, 2.16], "O168": [-1.43, -1.54, 3.9], "O157": [-1.57, -3.79, 1.7], "Si127": [-0.13, -4.46, 1.94], "O172": [-0.2, 4.86, 1.52], "Si124": [-3.03, -3.42, 2.28], "O192": [-4.11, 4.03, 1.48]}}, "other_routes_in_r²SCAN": ["Its top lies 0.00 eV over the given one's, and in it Si117–N209 doesn't change as named."], "run_times": ["r²SCAN relaxation in our DFT code (208 atoms): 37 s on 16 vCPUs (AMD EPYC).", "r²SCAN single point with a search for lower states in our DFT code, 5 runs (207 to 211 atoms): 97 to 254 s each on 16 vCPUs (AMD EPYC, Intel Xeon).", "sketches of the reaction's routes from a model of springs: 5 s on 2 vCPUs (AMD EPYC).", "searches for saddles and their ends with a learned potential, and not DFT (211 atoms): 179 s on one shared H100.", "r²SCAN single point in our DFT code, 8 runs (211 atoms): 45 to 97 s each on 16 vCPUs (AMD EPYC, AMD EPYC 9755, Intel Xeon).", "r²SCAN relaxation of a reaction's end in our DFT code, 17 runs (207 to 211 atoms): 71 to 325 s each on 16 vCPUs (AMD EPYC, AMD EPYC 9755, Intel Xeon, Intel Xeon 6975P-C, Intel Xeon Platinum 8375C).", "search of the reaction's routes with the learned potential PET-MAD (211 atoms): 966 s on 16 vCPUs (AMD EPYC).", "r²SCAN elastic band in our DFT code, 2 runs (211 atoms): 1,021 to 1,187 s each on 16 vCPUs (AMD EPYC, Intel Xeon).", "HSE06 relaxation in our DFT code (208 atoms): 221 s on 16 vCPUs (AMD EPYC).", "HSE06 single point with a search for lower states in our DFT code, 2 runs (207 to 208 atoms): 29 to 34 s each on one H100.", "HSE06 relaxation of a reaction's end in our DFT code, 2 runs (211 atoms): 306 to 347 s each on 16 vCPUs (Intel Xeon).", "HSE06 elastic band in our DFT code (211 atoms): 2,205 s on 32 vCPUs (AMD EPYC).", "HSE06 single point with a search for lower states in our DFT code, 3 runs (211 atoms): 453 to 1,084 s each on 32 vCPUs (AMD EPYC, Intel Xeon).", "HSE06 relaxation of a reaction's end in our DFT code (207 atoms): 14 s on one H100.", "HISS single point with a search for lower states in our DFT code, 3 runs (211 atoms): 425 to 1,125 s each on 32 vCPUs (AMD EPYC, Intel Xeon).", "HISS single point with a search for lower states in our DFT code (208 atoms): 58 s on one H200.", "HISS single point with a search for lower states in our DFT code (207 atoms): 44 s on one H100.", "RPBE single point with a search for lower states in our DFT code, 5 runs (207 to 211 atoms): 51 to 160 s each on 16 vCPUs (AMD EPYC, Intel Xeon).", "r²SCAN+rVV10 single point with a search for lower states in our DFT code, 5 runs (207 to 211 atoms): 75 to 333 s each on 16 vCPUs (AMD EPYC, Intel Xeon).", "r²SCAN displacements of hydrogen in our DFT code, 3 runs (211 atoms): 108 to 350 s each on 16 vCPUs (AMD EPYC, Intel Xeon)."]}